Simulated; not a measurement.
{"formula": "AgGaP2Se6", "space_group": "P-31c", "property": "electric field gradients and quadrupole couplings", "method": {"name": "r²SCAN+rVV10", "program": "dft", "known_error": "In our tests on 74 crystals, 83 quadrupole couplings of various elements lay typically 10% from the measured ones, and within 25% four times in five, though small ones can be far off."}, "notes": ["The gradients are for atoms at rest. Vzz is the tensor's principal value of largest size. A coupling is the size of eQVzz/h, for the isotope's tabulated quadrupole moment Q (Stone, IAEA, INDC(NDS)-0833, 2021).", "The remaining notes are on the crystal's structure and ground state.", "A real form can lie above another if it is made at high pressure or temperature. DFT can also misrank two forms, as r²SCAN puts rutile above anatase, and hcp Co above bcc.", "r²SCAN+rVV10 puts Cu's and Ag's filled d levels too high, so such a compound's gap is typically 0.6 to 1.1 eV too narrow, and can close."], "caution": "The crystal's structure or ground state is in some doubt; see the notes after the results.", "values": {"sites": {"Ag": {"Vzz_1e21_V_per_m2": -1.99, "asymmetry": 0.0}, "Ga": {"Vzz_1e21_V_per_m2": -1.27, "asymmetry": 0.0, "Vzz_axis": "along c", "isotope": "69Ga", "quadrupole_coupling_size_MHz": 5.25, "highest_NQR_line_MHz": 2.62}, "P": {"Vzz_1e21_V_per_m2": -0.21, "asymmetry": 0.0}, "Se": {"Vzz_1e21_V_per_m2": 42.6, "asymmetry": 0.42}}}, "structure": {"cell": {"a": 6.372, "c": 13.404}, "sites": [["Ag", "2c", "1/3", "2/3", 0.25], ["Ga", "2a", 0, 0, 0.25], ["P", "4f", "1/3", "2/3", 0.6665], ["Se", "12i", 0.0171, 0.32, 0.6222]], "relaxed_in": "r²SCAN+rVV10", "starting_structure": "a measured one from the Crystallography Open Database"}, "ground_state": {"method": "r²SCAN+rVV10", "program": "dft", "energy_above_hull_meV_per_atom": 6, "magnetic_order": "none"}, "notes_on_the_results": {"notes": ["By Löwdin's projections, Ga's p orbital along the axis of Vzz holds 0.60 electrons, and the two across it 0.60 each on average. These counts move charge from anions to cations, so they compare only between sites with like neighbours, and to about 0.03 electron. In our tests an imbalance of under 0.2 electron followed the gradient poorly.", "The remaining notes are on the crystal's structure and ground state.", "The crystal lies 6 meV per atom above another structure of this formula, a measured one (COD 1509346) in space group Pbca."]}, "run_times": {"this_property": ["r²SCAN+rVV10 single point with electric field gradients (20 atoms, 108 k-points): 12 s on 16 vCPUs (AMD EPYC).", "r²SCAN+rVV10 single point (20 atoms, 108 k-points): 21 s on 16 vCPUs (AMD EPYC).", "Together these used 8.8 vCPU-minutes."]}}